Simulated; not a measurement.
{"formula": "ScTiBe2Si2", "space_group": "P-3m1", "property": "orbital make-up of the electronic states", "method": {"name": "r²SCAN, with Löwdin's projections of the states", "program": "our DFT code", "known_error": "In our tests on 61 crystals, our DFT code and VASP agreed within 0.05 eV on a centre and 1 point on a share nine times in ten, but another choice of orbitals often changes a share by 10 to 60% of itself, and typically moves a centre by 0.1 eV, or by 0.3 for an early metal's d and 0.7 for a metal's p."}, "notes": ["Our DFT code projects the states on free atoms' orbitals, made orthogonal by Löwdin's method, and our own script averages over energy, so counts and shares are approximate.", "A shell's centre is the mean energy of the middle 80% of its filled states, over all its element's atoms, and its marks are the means around their 10% and 90% points. Its count includes its share of the bonds, so a formally empty shell has one too.", "Energies are from the Fermi level, and states are counted down to −17 eV. A shell may have gaps between its marks, so its centre is a mean and needn't be a level. Weight in a distant band can pull a mark far out, and the centre too.", "Densities of states are of both spins, and are converged to about 5%, except beside narrow peaks and in dips. Those at the Fermi level are averaged over about 0.1 eV, so beside a steep edge they take in its tail.", "The rest of the states lies in shells that aren't named, such as most elements' outer s, or in no orbital, as between the atoms. Most metals' empty p shells aren't projected on, so their neighbours' counts and shares take in part of that weight.", "The d shell of Sc is wide enough to take in part of the neighbours' states, so its weight in the filled states and at the Fermi level can be too high."], "values": {"filled_shells": {"Sc 3d": {"electrons_per_atom": 1.9, "centre_eV": -1.83, "lower_mark_eV": -6.0, "upper_mark_eV": -0.3}, "Ti 3d": {"electrons_per_atom": 2.9, "centre_eV": -1.95, "lower_mark_eV": -5.3, "upper_mark_eV": -0.3}, "Si 3p": {"electrons_per_atom": 2.9, "centre_eV": -3.39, "lower_mark_eV": -5.8, "upper_mark_eV": -1.5}}, "states_at_the_fermi_level_per_eV_per_atom": 0.38, "mean_states_per_eV_per_atom_in_ranges_from_the_fermi_level": {"−1.5 to 0 eV": 0.4, "−0.3 to 0 eV": 0.39, "0 to 0.3 eV": 0.37, "0 to 1.5 eV": 0.35}, "shares_at_the_fermi_level_percent": {"Ti 3d": 40, "Sc 3d": 29, "Si 3p": 10, "the rest": 21}, "states_at_the_fermi_level_per_eV_per_atom_of_its_element": {"Sc 3d": 0.66, "Ti 3d": 0.92, "Si 3p": 0.11}}, "structure": {"cell": {"a": 3.702, "c": 6.961}, "sites": [["Sc", "1a", 0, 0, 0], ["Ti", "1b", 0, 0, 0.5], ["Be", "2d", "1/3", "2/3", 0.2739], ["Si", "2d", "1/3", "2/3", 0.7381]], "relaxed_in": "r²SCAN", "starting_structure": "a calculated one from the Open Quantum Materials Database"}, "ground_state": {"method": "r²SCAN", "program": "our DFT code", "energy_above_hull_meV_per_atom": 29, "magnetic_order": "none"}, "notes_on_the_results": {"notes": ["Within 1.5 eV of the Fermi level the density of states, per eV and atom and averaged over about 0.1 eV, is highest (0.58) at −0.55 eV. It stays above half of that from −1.13 to +0.28 eV. Within 1.5 eV of the Fermi level it is lowest (0.17) at +0.55 eV."]}, "run_times": {"this_property": ["Our DFT code, r²SCAN single point with density of states (6 atoms, 605 k-points, 4,000-point k-mesh for the density of states): 9 s on 16 vCPUs (Intel Xeon)."]}}